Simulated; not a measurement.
{"formula": "K2HfBr6", "space_group": "Fm-3m", "property": "band gap", "method": {"name": "HSE06, without phonons or spin–orbit coupling, but for the values that name the coupling", "program": "dft"}, "notes": ["The change that spin–orbit coupling makes to the gap is from HSE06 made self-consistent with it."], "structure": {"cell": {"a": 10.475}, "sites": [["K", "8c", 0.25, 0.25, 0.25], ["Hf", "4a", 0, 0, 0], ["Br", "24e", 0.2483, 0, 0]], "relaxed_in": "r²SCAN+rVV10", "starting_structure": "a calculated one from the Alexandria database"}, "values": {"band_gap_eV": 4.21, "gap_type": "direct", "valence_top_at": "Γ", "conduction_bottom_at": "Γ", "least_direct_gap_eV": 4.21, "band_gap_with_spin_orbit_eV": 4.04, "least_direct_gap_with_spin_orbit_eV": 4.04}, "ground_state": {"method": "r²SCAN+rVV10", "program": "dft", "energy_above_hull_meV_per_atom": 17, "band_gap_eV": 3.45, "band_gap_with_spin_orbit_eV": 3.28, "magnetic_order": "none"}, "notes_on_the_results": {"notes": ["The remaining notes are on the crystal's structure and ground state.", "The crystal lies 17 meV per atom above another structure of this formula, one from Alexandria in space group P2_1/c."], "on_the_method": {"known_error": "In our tests on ten ionic halides to which it gave 4 to 6 eV, HSE06 was 1.1 to 2.6 eV narrower than the measured band gap."}}, "run_times": {"this_property": ["HSE06 single point with band energies (9 atoms, 16 k-points, bands at 2 k-points): 6 s on 16 vCPUs (AMD EPYC).", "HSE06 single point (9 atoms, 16 k-points): 7 s on 16 vCPUs (Intel Xeon).", "HSE06+SOC single point (9 atoms, 16 k-points): 21 s on 16 vCPUs (Intel Xeon).", "Together these used 9.1 vCPU-minutes."]}}